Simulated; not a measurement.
{"formula": "Ta2CoRhGe2", "space_group": "Pm", "property": "relaxed structure and formation energy", "method": {"name": "r²SCAN", "program": "dft", "known_error": "On alloys and other crystals with few anions or none in our tests, it missed measured formation enthalpies by 0.05 eV per atom and volumes by 1.5% on average. Its competing phases and elements may have used any of our builds. Put on one zero, their energies agreed within 0.13 meV per atom in nine of ten, but about one magnetic run in fifty ended in another state."}, "notes": ["A learned potential took the relaxation's first steps, and DFT finished it. No distortion of lower symmetry was looked for, except any that an order of spins or orbitals brings, so the crystal may be unstable against one.", "The values with spin–orbit coupling rest on a further run, with no atom moved. All the others leave it out.", "The hull is built from a list of measured and predicted phases of these elements, in the same method. Most of those were relaxed by a learned potential and then loosely by DFT, which in a few left the potential's cell as it was.", "In our tests the cohesive energies of 22 transition metals missed by 0.4 eV per atom on average, and a compound carries its elements' errors in proportion.", "A label such as Ta1 counts that element's sites, in the structure's order.", "Our list of phases has no other structure of this formula, so none was compared.", "r²SCAN puts the magnetic metals Cr, Fe and Co too low in energy beside many of their compounds, so one that has been made can seem unstable, most of all where that element is among its competing phases. In our tests, the formation energies of CoSb, Co₂P, Zr₂Co, HfCo₂, FeGe, FeSi and Cr₃Si lay about 0.1 to 0.2 eV per atom above measured ones, but those of Pt's alloys with Cr or Fe (CrPt₃, FePt, FePt₃ and Fe₃Pt) lay about as far below.", "In an intermetallic compound, boride, carbide or silicide of a transition metal, the gap in r²SCAN can be too wide as well as too narrow."], "structure": {"cell": {"a": 7.121, "b": 4.094, "c": 13.613, "beta": 99.74}, "sites": [["Ta", "1a", 0, 0, 0], ["Ta", "1a", 0.2398, 0, 0.7486], ["Ta", "1a", 0.4867, 0, 0.4862], ["Ta", "1a", 0.7514, 0, 0.2478], ["Ta", "1b", 0.2324, 0.5, 0.2454], ["Ta", "1b", 0.4775, 0.5, 0.9923], ["Ta", "1b", 0.7373, 0.5, 0.7437], ["Ta", "1b", 0.9874, 0.5, 0.4866], ["Co", "1a", 0.0545, 0, 0.1844], ["Co", "1a", 0.299, 0, 0.9328], ["Co", "1a", 0.803, 0, 0.4283], ["Co", "1b", 0.2995, 0.5, 0.427], ["Rh", "1a", 0.5489, 0, 0.6787], ["Rh", "1b", 0.0507, 0.5, 0.6802], ["Rh", "1b", 0.5528, 0.5, 0.1827], ["Rh", "1b", 0.8023, 0.5, 0.934], ["Ge", "1a", 0.1166, 0, 0.3686], ["Ge", "1a", 0.3584, 0, 0.1188], ["Ge", "1a", 0.6058, 0, 0.8716], ["Ge", "1a", 0.8611, 0, 0.6097], ["Ge", "1b", 0.1192, 0.5, 0.8719], ["Ge", "1b", 0.359, 0.5, 0.6092], ["Ge", "1b", 0.6153, 0.5, 0.3718], ["Ge", "1b", 0.8732, 0.5, 0.1234]], "relaxed_in": "r²SCAN", "before_relaxation": {"source": "a calculated one from the Open Quantum Materials Database", "space_group": "Pm", "cell": {"a": 7.171, "b": 4.123, "c": 13.712, "beta": 99.74}, "sites": [["Ta", "1a", 0, 0, 0], ["Ta", "1a", 0.2404, 0, 0.7488], ["Ta", "1a", 0.486, 0, 0.4863], ["Ta", "1a", 0.7503, 0, 0.2479], ["Ta", "1b", 0.2314, 0.5, 0.2455], ["Ta", "1b", 0.478, 0.5, 0.9924], ["Ta", "1b", 0.7379, 0.5, 0.7439], ["Ta", "1b", 0.9868, 0.5, 0.4867], ["Co", "1a", 0.0536, 0, 0.1844], ["Co", "1a", 0.2995, 0, 0.9328], ["Co", "1a", 0.8022, 0, 0.4285], ["Co", "1b", 0.2986, 0.5, 0.4272], ["Rh", "1a", 0.5493, 0, 0.6788], ["Rh", "1b", 0.0512, 0.5, 0.6802], ["Rh", "1b", 0.5519, 0.5, 0.1829], ["Rh", "1b", 0.8028, 0.5, 0.934], ["Ge", "1a", 0.1157, 0, 0.3687], ["Ge", "1a", 0.3576, 0, 0.1188], ["Ge", "1a", 0.6063, 0, 0.8716], ["Ge", "1a", 0.8613, 0, 0.6097], ["Ge", "1b", 0.1201, 0.5, 0.872], ["Ge", "1b", 0.3592, 0.5, 0.6092], ["Ge", "1b", 0.6144, 0.5, 0.3721], ["Ge", "1b", 0.8725, 0.5, 0.1235]]}}, "values": {"formation_energy_eV_per_atom": -0.526, "energy_above_hull_meV_per_atom": 19, "cohesive_energy_eV_per_atom": 6.17, "band_gap_eV": 1.15, "gap_is_direct": false, "least_direct_gap_eV": 1.21, "density_g_per_cm3": 11.36, "volume_Å3_per_atom": 16.3, "magnetic_order": "none", "formation_energy_with_spin_orbit_eV_per_atom": -0.524, "band_gap_with_spin_orbit_eV": 1.09, "least_direct_gap_with_spin_orbit_eV": 1.16, "dimensions_of_bonding": 3, "is_polar": true, "nearest_neighbours_Å": {"Ta–Co": 2.42, "Co–Ge": 2.43, "Ta–Rh": 2.52}, "neighbours": {"Ta1, Ta4 and Ta6": "2 Co at 2.42 to 2.47 Å, 2 Rh at 2.56 to 2.57 Å and 6 Ge at 2.78 to 3.07 Å", "Ta2": "1 Co at 2.47 Å, 3 Rh at 2.54 Å and 6 Ge at 2.85 to 3.02 Å", "Ta3 and Ta8": "3 Co at 2.49 to 2.51 Å, 1 Rh at 2.58 to 2.60 Å and 6 Ge at 2.82 to 2.90 Å", "Ta5": "3 Co (1 at 2.44 and 2 at 2.48 Å), 1 Rh at 2.57 Å and 6 Ge at 2.80 to 2.97 Å", "Ta7": "4 Rh (2 at 2.52, 1 at 2.53 and 1 at 2.55 Å) and 6 Ge (2 at 2.94, 3 at 2.97 and 1 at 2.99 Å)", "Co1, Co2, Co3 and Co4": "4 Ta at 2.42 to 2.51 Å and 4 Ge at 2.43 to 2.50 Å", "Rh1, Rh2, Rh3 and Rh4": "4 Ta at 2.52 to 2.60 Å and 4 Ge at 2.54 to 2.59 Å", "Ge1": "4 Co (1 at 2.47, 2 at 2.48 and 1 at 2.50 Å) and 6 Ta (1 at 2.83, 1 at 2.84 and 4 at 2.85 Å)", "Ge2, Ge5 and Ge8": "2 Co at 2.48 to 2.50 Å, 2 Rh at 2.54 to 2.57 Å and 6 Ta at 2.78 to 3.07 Å", "Ge3, Ge4 and Ge6": "1 Co at 2.43 to 2.47 Å, 3 Rh at 2.54 to 2.59 Å and 6 Ta at 2.85 to 3.05 Å", "Ge7": "3 Co at 2.49 Å, 1 Rh at 2.54 Å and 6 Ta at 2.82 to 2.97 Å"}, "shortest_distances_of_other_pairs_Å": {"Ta–Ta": 3.97, "Ge–Ge": 3.97}, "lowest_mixture_of_other_formulas": [{"formula": "TaCoGe", "space_group": "F-43m", "share_of_atoms": 0.5, "formation_energy_eV_per_atom": -0.474, "structure_is_from": "Alexandria"}, {"formula": "TaRhGe", "space_group": "F-43m", "share_of_atoms": 0.5, "formation_energy_eV_per_atom": -0.616, "structure_is_by_analogy": true}], "energy_above_that_mixture_meV_per_atom": 19}, "notes_on_the_results": {"notes": ["The formation energy is relative to bcc Ta, ferromagnetic fcc Co (lower in r²SCAN than its usual form), fcc Rh and diamond Ge.", "No moments survive from a start with parallel spins.", "The band gap is indirect, from Γ to the zone-boundary point k = (0.5, 0.5, −0.5). The least direct gap lies at the zone-boundary point k = (0.5, 0.5, −0.5). Here k is in the reciprocal axes of the conventional cell."]}, "run_times": {"relaxation_and_ground_state": ["The learned potential PET-OMat, first guess at the structure, which DFT may not use (24 atoms): 9 s on 4 vCPUs (Intel Xeon).", "r²SCAN single point, 2 runs (24 atoms): 29 s (120 k-points) and 31 s (30 k-points, spin-polarised) on 16 vCPUs (Intel Xeon).", "r²SCAN single point (24 atoms, 18 k-points): 32 s on 4 vCPUs (Intel Xeon).", "r²SCAN relaxation (24 atoms, 30 k-points, 5 steps): 40 s on 16 vCPUs (Intel Xeon).", "r²SCAN single point with band energies (24 atoms, 30 k-points, bands at 69 k-points): 47 s on 16 vCPUs (Intel Xeon).", "r²SCAN single point with band energies (24 atoms, 30 k-points, bands at 10 k-points): 86 s on 4 vCPUs (Intel Xeon).", "r²SCAN+SOC single point with band energies (24 atoms, 18 k-points, bands at 10 k-points): 23 s on 16 vCPUs (AMD EPYC).", "Together these used 54 vCPU-minutes."]}}